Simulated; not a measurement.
{"formula": "Ga4As3N", "space_group": "P-43m", "property": "band gap", "method": {"name": "HSE06, without phonons or spin–orbit coupling", "program": "dft", "known_error": "In our tests HSE06 closed several narrow gaps, of up to 0.3 eV, and an optical one of 0.75 eV. A zero can also be false where the real crystal has a lower symmetry."}, "notes": ["The calculation keeps the crystal's symmetry, so it could miss a gap that needs orbitals or charges to order, or atoms to pair."], "caution": "The crystal's structure or ground state is in some doubt; see the notes after the results.", "structure": {"cell": {"a": 5.374}, "sites": [["Ga", "4e", 0.2226, 0.2226, 0.2226], ["As", "3c", 0, 0.5, 0.5], ["N", "1a", 0, 0, 0]], "relaxed_in": "r²SCAN", "starting_structure": "an ordered model of a disordered alloy, made by putting other elements into a structure from the Materials Project or the Crystallography Open Database and relaxing it with the learned potential PET-OMat"}, "values": {"band_gap_eV": 0.0}, "ground_state": {"method": "r²SCAN", "program": "dft", "energy_above_hull_meV_per_atom": 221, "band_gap_eV": 0.0, "magnetic_order": "none"}, "notes_on_the_results": {"notes": ["The bands touch, cross or nearly do, so any gap is under 0.05 eV.", "The band edges aren't followed once the gap has closed, so how far the bands overlap or have crossed is unknown.", "The remaining notes are on the crystal's structure and ground state.", "The ground state's bands, in r²SCAN, touch or overlap only slightly, and that functional can close a real gap."]}, "run_times": {"this_property": ["HSE06 single point with band energies (8 atoms, 5×5×5 k-mesh, bands at 4 k-points): 39 s on 16 vCPUs (AMD EPYC)."]}}